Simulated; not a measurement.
{"series": "Core levels of the products of the adsorption of Hf(NMe2)4 on hydroxylated (0001) faces of semiconductors", "what_changes": "the compound", "about": "These values are gathered from the members' own records, and the series may have further members that aren't given here. A pair of members is compared in the methods that have both. The methods disagree on it if two put it in opposite orders, each by more than any stated margin, and it's otherwise too close to tell if one is within that margin. Signs are counted likewise. A percentage is null where the mean size is within the margin. Agreement between methods doesn't show that they're right.", "quantities": [{"quantity": "Hf 4f7/2 binding energy from the clean face's vacuum level, in eV", "methods_and_checks": ["Plane-wave PAW DFT in VASP 6.6.1, as the difference of total energies with and without a core hole, corrected on a surface for the hole's periodic images. Each functional takes the same structure, which r²SCAN+rVV10 in our DFT code relaxed, mostly from a learned potential's proposal. Each element's binding energies are tied to one measured line, so the functionals' agreement on their size shows little, and it's their changes between members that test them. The runs have a frozen core, and on our test molecules r²SCAN's 2p shifts of Al, Si, P and S were on average 6 to 7% larger than all-electron PySCF's, by up to 0.6 eV, and some metals' were off by as large a share or more. A small shift whose initial- and final-state parts nearly cancel can be off by a larger one. A member with unlike atoms of an element gives the sort that its note names. Unless the quantity names an element, that atom can be of another element from one member to the next, as the one that binds comes first. Outside metals each face has its own zero, its vacuum level, so a change of binding energy between faces includes that of their potentials, and spectra wouldn't show it as it stands. Members can differ in their site and coverage, and their own records have the known errors."], "members": [{"member": "4H-SiC(0001), with one OH on each top Si atom", "note": "4f7/2 of Hf in C8H25HfN4, bonded to 4 N, and to O of the surface; its sort is unchecked against measurements", "r²SCAN": 20.83, "HSE06": 20.87, "PBEsol": 20.48}, {"member": "AlN(0001), with OH on three in four of the top Al atoms and H₂O on the rest", "note": "4f7/2 of Hf in C8H26HfN4, bonded to 4 N, and to O of the surface; its own record has a doubt; its sort is unchecked against measurements", "r²SCAN": 21.99, "HSE06": 22.08, "PBEsol": 21.57}], "agreement": {"margin": 0.1, "all methods": {"on_each_member's_sign": {"agree": 2, "disagree": 0}, "on_each_pair's_order": {"agree": 1, "disagree": 0}}, "HSE06 against r²SCAN": {"on_each_member's_sign": {"agree": 2, "disagree": 0}, "on_each_pair's_order": {"agree": 1, "disagree": 0}, "mean_difference": 0.065, "mean_absolute_difference_as_percent_of_the_mean_size": 0.3, "mean_absolute_difference_in_changes_between_members_as_percent_of_their_mean_size": 4.3}, "PBEsol against r²SCAN": {"on_each_member's_sign": {"agree": 2, "disagree": 0}, "on_each_pair's_order": {"agree": 1, "disagree": 0}, "mean_difference": -0.385, "mean_absolute_difference_as_percent_of_the_mean_size": 1.8, "mean_absolute_difference_in_changes_between_members_as_percent_of_their_mean_size": 6.0}}}, {"quantity": "shift from free Hf(NMe2)4's Hf bonded to 4 N, in eV", "methods_and_checks": ["Plane-wave PAW DFT in VASP 6.6.1, as the difference of total energies with and without a core hole, corrected on a surface for the hole's periodic images. Each functional takes the same structure, which r²SCAN+rVV10 in our DFT code relaxed, mostly from a learned potential's proposal. Each element's binding energies are tied to one measured line, so the functionals' agreement on their size shows little, and it's their changes between members that test them. The runs have a frozen core, and on our test molecules r²SCAN's 2p shifts of Al, Si, P and S were on average 6 to 7% larger than all-electron PySCF's, by up to 0.6 eV, and some metals' were off by as large a share or more. A small shift whose initial- and final-state parts nearly cancel can be off by a larger one. A member with unlike atoms of an element gives the sort that its note names. Unless the quantity names an element, that atom can be of another element from one member to the next, as the one that binds comes first. Outside metals each face has its own zero, its vacuum level, so a change of binding energy between faces includes that of their potentials, and spectra wouldn't show it as it stands. Members can differ in their site and coverage, and their own records have the known errors."], "members": [{"member": "4H-SiC(0001), with one OH on each top Si atom", "note": "4f7/2 of Hf in C8H25HfN4, bonded to 4 N, and to O of the surface; counted from free Hf(NMe2)4's Hf bonded to 4 N; its sort is unchecked against measurements", "r²SCAN": 0.63, "HSE06": 0.68, "PBEsol": 0.56}, {"member": "AlN(0001), with OH on three in four of the top Al atoms and H₂O on the rest", "note": "4f7/2 of Hf in C8H26HfN4, bonded to 4 N, and to O of the surface; counted from free Hf(NMe2)4's Hf bonded to 4 N; its own record has a doubt; its sort is unchecked against measurements", "r²SCAN": 1.79, "HSE06": 1.89, "PBEsol": 1.66}], "agreement": {"margin": 0.1, "all methods": {"on_each_member's_sign": {"agree": 2, "disagree": 0}, "on_each_pair's_order": {"agree": 1, "disagree": 0}}, "HSE06 against r²SCAN": {"on_each_member's_sign": {"agree": 2, "disagree": 0}, "on_each_pair's_order": {"agree": 1, "disagree": 0}, "mean_difference": 0.075, "mean_absolute_difference_as_percent_of_the_mean_size": 6.2, "mean_absolute_difference_in_changes_between_members_as_percent_of_their_mean_size": 4.3}, "PBEsol against r²SCAN": {"on_each_member's_sign": {"agree": 2, "disagree": 0}, "on_each_pair's_order": {"agree": 1, "disagree": 0}, "mean_difference": -0.1, "mean_absolute_difference_as_percent_of_the_mean_size": 8.3, "mean_absolute_difference_in_changes_between_members_as_percent_of_their_mean_size": 5.2}}}, {"quantity": "N 1s binding energy from the clean face's vacuum level, in eV", "methods_and_checks": ["Plane-wave PAW DFT in VASP 6.6.1, as the difference of total energies with and without a core hole, corrected on a surface for the hole's periodic images. Each functional takes the same structure, which r²SCAN+rVV10 in our DFT code relaxed, mostly from a learned potential's proposal. Each element's binding energies are tied to one measured line, so the functionals' agreement on their size shows little, and it's their changes between members that test them. The runs have a frozen core, and on our test molecules r²SCAN's 2p shifts of Al, Si, P and S were on average 6 to 7% larger than all-electron PySCF's, by up to 0.6 eV, and some metals' were off by as large a share or more. A small shift whose initial- and final-state parts nearly cancel can be off by a larger one. A member with unlike atoms of an element gives the sort that its note names. Unless the quantity names an element, that atom can be of another element from one member to the next, as the one that binds comes first. Outside metals each face has its own zero, its vacuum level, so a change of binding energy between faces includes that of their potentials, and spectra wouldn't show it as it stands. Members can differ in their site and coverage, and their own records have the known errors."], "members": [{"member": "4H-SiC(0001), with one OH on each top Si atom", "note": "1s of N in C8H25HfN4, bonded to H, 2 C and Hf; its sort is unchecked against measurements", "r²SCAN": 404.96, "HSE06": 405.08, "PBEsol": 405.0}, {"member": "AlN(0001), with OH on three in four of the top Al atoms and H₂O on the rest", "note": "1s of N in C8H26HfN4, bonded to H, 2 C and Hf; its own record has a doubt; its sort is unchecked against measurements", "r²SCAN": 405.17, "HSE06": 405.33, "PBEsol": 405.19}], "agreement": {"margin": 0.1, "all methods": {"on_each_member's_sign": {"agree": 2, "disagree": 0}, "on_each_pair's_order": {"agree": 1, "disagree": 0}}, "HSE06 against r²SCAN": {"on_each_member's_sign": {"agree": 2, "disagree": 0}, "on_each_pair's_order": {"agree": 1, "disagree": 0}, "mean_difference": 0.14, "mean_absolute_difference_as_percent_of_the_mean_size": 0.0, "mean_absolute_difference_in_changes_between_members_as_percent_of_their_mean_size": 19.0}, "PBEsol against r²SCAN": {"on_each_member's_sign": {"agree": 2, "disagree": 0}, "on_each_pair's_order": {"agree": 1, "disagree": 0}, "mean_difference": 0.03, "mean_absolute_difference_as_percent_of_the_mean_size": 0.0, "mean_absolute_difference_in_changes_between_members_as_percent_of_their_mean_size": 9.5}}}, {"quantity": "shift from free Hf(NMe2)4's N bonded to 2 C and Hf, in eV", "methods_and_checks": ["Plane-wave PAW DFT in VASP 6.6.1, as the difference of total energies with and without a core hole, corrected on a surface for the hole's periodic images. Each functional takes the same structure, which r²SCAN+rVV10 in our DFT code relaxed, mostly from a learned potential's proposal. Each element's binding energies are tied to one measured line, so the functionals' agreement on their size shows little, and it's their changes between members that test them. The runs have a frozen core, and on our test molecules r²SCAN's 2p shifts of Al, Si, P and S were on average 6 to 7% larger than all-electron PySCF's, by up to 0.6 eV, and some metals' were off by as large a share or more. A small shift whose initial- and final-state parts nearly cancel can be off by a larger one. A member with unlike atoms of an element gives the sort that its note names. Unless the quantity names an element, that atom can be of another element from one member to the next, as the one that binds comes first. Outside metals each face has its own zero, its vacuum level, so a change of binding energy between faces includes that of their potentials, and spectra wouldn't show it as it stands. Members can differ in their site and coverage, and their own records have the known errors."], "members": [{"member": "4H-SiC(0001), with one OH on each top Si atom", "note": "1s of N in C8H25HfN4, bonded to H, 2 C and Hf; counted from free Hf(NMe2)4's N bonded to 2 C and Hf; its sort is unchecked against measurements", "r²SCAN": 2.0, "HSE06": 2.08, "PBEsol": 1.87}, {"member": "AlN(0001), with OH on three in four of the top Al atoms and H₂O on the rest", "note": "1s of N in C8H26HfN4, bonded to H, 2 C and Hf; counted from free Hf(NMe2)4's N bonded to 2 C and Hf; its own record has a doubt; its sort is unchecked against measurements", "r²SCAN": 2.22, "HSE06": 2.33, "PBEsol": 2.06}], "agreement": {"margin": 0.1, "all methods": {"on_each_member's_sign": {"agree": 2, "disagree": 0}, "on_each_pair's_order": {"agree": 1, "disagree": 0}}, "HSE06 against r²SCAN": {"on_each_member's_sign": {"agree": 2, "disagree": 0}, "on_each_pair's_order": {"agree": 1, "disagree": 0}, "mean_difference": 0.095, "mean_absolute_difference_as_percent_of_the_mean_size": 4.5, "mean_absolute_difference_in_changes_between_members_as_percent_of_their_mean_size": 13.6}, "PBEsol against r²SCAN": {"on_each_member's_sign": {"agree": 2, "disagree": 0}, "on_each_pair's_order": {"agree": 1, "disagree": 0}, "mean_difference": -0.145, "mean_absolute_difference_as_percent_of_the_mean_size": 6.9, "mean_absolute_difference_in_changes_between_members_as_percent_of_their_mean_size": 13.6}}}, {"quantity": "C 1s binding energy from the clean face's vacuum level, in eV", "methods_and_checks": ["Plane-wave PAW DFT in VASP 6.6.1, as the difference of total energies with and without a core hole, corrected on a surface for the hole's periodic images. Each functional takes the same structure, which r²SCAN+rVV10 in our DFT code relaxed, mostly from a learned potential's proposal. Each element's binding energies are tied to one measured line, so the functionals' agreement on their size shows little, and it's their changes between members that test them. The runs have a frozen core, and on our test molecules r²SCAN's 2p shifts of Al, Si, P and S were on average 6 to 7% larger than all-electron PySCF's, by up to 0.6 eV, and some metals' were off by as large a share or more. A small shift whose initial- and final-state parts nearly cancel can be off by a larger one. A member with unlike atoms of an element gives the sort that its note names. Unless the quantity names an element, that atom can be of another element from one member to the next, as the one that binds comes first. Outside metals each face has its own zero, its vacuum level, so a change of binding energy between faces includes that of their potentials, and spectra wouldn't show it as it stands. Members can differ in their site and coverage, and their own records have the known errors."], "members": [{"member": "4H-SiC(0001), with one OH on each top Si atom", "note": "1s of C in C8H25HfN4, bonded to 3 H and N; its sort is unchecked against measurements", "r²SCAN": 290.49, "HSE06": 290.55, "PBEsol": 290.45}, {"member": "AlN(0001), with OH on three in four of the top Al atoms and H₂O on the rest", "note": "1s of C in C8H26HfN4, bonded to 3 H and N; its own record has a doubt; its sort is unchecked against measurements", "r²SCAN": 291.55, "HSE06": 291.64, "PBEsol": 291.47}], "agreement": {"margin": 0.1, "all methods": {"on_each_member's_sign": {"agree": 2, "disagree": 0}, "on_each_pair's_order": {"agree": 1, "disagree": 0}}, "HSE06 against r²SCAN": {"on_each_member's_sign": {"agree": 2, "disagree": 0}, "on_each_pair's_order": {"agree": 1, "disagree": 0}, "mean_difference": 0.075, "mean_absolute_difference_as_percent_of_the_mean_size": 0.0, "mean_absolute_difference_in_changes_between_members_as_percent_of_their_mean_size": 2.8}, "PBEsol against r²SCAN": {"on_each_member's_sign": {"agree": 2, "disagree": 0}, "on_each_pair's_order": {"agree": 1, "disagree": 0}, "mean_difference": -0.06, "mean_absolute_difference_as_percent_of_the_mean_size": 0.0, "mean_absolute_difference_in_changes_between_members_as_percent_of_their_mean_size": 3.8}}}, {"quantity": "shift from free Hf(NMe2)4's C bonded to 3 H and N, in eV", "methods_and_checks": ["Plane-wave PAW DFT in VASP 6.6.1, as the difference of total energies with and without a core hole, corrected on a surface for the hole's periodic images. Each functional takes the same structure, which r²SCAN+rVV10 in our DFT code relaxed, mostly from a learned potential's proposal. Each element's binding energies are tied to one measured line, so the functionals' agreement on their size shows little, and it's their changes between members that test them. The runs have a frozen core, and on our test molecules r²SCAN's 2p shifts of Al, Si, P and S were on average 6 to 7% larger than all-electron PySCF's, by up to 0.6 eV, and some metals' were off by as large a share or more. A small shift whose initial- and final-state parts nearly cancel can be off by a larger one. A member with unlike atoms of an element gives the sort that its note names. Unless the quantity names an element, that atom can be of another element from one member to the next, as the one that binds comes first. Outside metals each face has its own zero, its vacuum level, so a change of binding energy between faces includes that of their potentials, and spectra wouldn't show it as it stands. Members can differ in their site and coverage, and their own records have the known errors."], "members": [{"member": "4H-SiC(0001), with one OH on each top Si atom", "note": "1s of C in C8H25HfN4, bonded to 3 H and N; counted from free Hf(NMe2)4's C bonded to 3 H and N (the mean of 8 such atoms, at 290.92 eV in r²SCAN, which lie from 290.85 to 290.98); its sort is unchecked against measurements", "r²SCAN": -0.42, "HSE06": -0.39, "PBEsol": -0.44}, {"member": "AlN(0001), with OH on three in four of the top Al atoms and H₂O on the rest", "note": "1s of C in C8H26HfN4, bonded to 3 H and N; counted from free Hf(NMe2)4's C bonded to 3 H and N (the mean of 8 such atoms, at 290.92 eV in r²SCAN, which lie from 290.85 to 290.98); its own record has a doubt; its sort is unchecked against measurements", "r²SCAN": 0.64, "HSE06": 0.7, "PBEsol": 0.58}], "agreement": {"margin": 0.1, "all methods": {"on_each_member's_sign": {"agree": 2, "disagree": 0}, "on_each_pair's_order": {"agree": 1, "disagree": 0}}, "HSE06 against r²SCAN": {"on_each_member's_sign": {"agree": 2, "disagree": 0}, "on_each_pair's_order": {"agree": 1, "disagree": 0}, "mean_difference": 0.045, "mean_absolute_difference_as_percent_of_the_mean_size": 8.5, "mean_absolute_difference_in_changes_between_members_as_percent_of_their_mean_size": 2.8}, "PBEsol against r²SCAN": {"on_each_member's_sign": {"agree": 2, "disagree": 0}, "on_each_pair's_order": {"agree": 1, "disagree": 0}, "mean_difference": -0.04, "mean_absolute_difference_as_percent_of_the_mean_size": 7.5, "mean_absolute_difference_in_changes_between_members_as_percent_of_their_mean_size": 3.8}}}]}